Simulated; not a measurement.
{"formula": "VO2F", "space_group": "P1", "property": "elastic stiffness", "method": {"name": "r²SCAN, from the stresses under strains of about 1% with the atoms relaxed, at 0 K", "program": "dft", "known_error": "In our tests of r²SCAN on semiconductors and insulators without moments, the bulk modulus was typically 6% from the measured one (167 crystals), and the shear modulus 4%, mostly too high (57)."}, "notes": ["The constants are the independent ones, in Voigt's notation, with x along a and y in the plane of a and b.", "The first three moduli are a polycrystal's, as Hill's means of Reuss's and Voigt's bounds, and they give the sound speeds and the Debye temperature. The hydrostatic bulk modulus is a single crystal's, in the limit of zero pressure. The minimum conductivity is Cahill's estimate of what vibrations alone would carry in the same solid fully disordered, at high temperature, and isn't the crystal's.", "An elastically stable crystal can still have unstable vibrations.", "The remaining notes are on the crystal's structure and ground state.", "The gap in r²SCAN is typically 20 to 30% too narrow, by our tests."], "caution": "Some of these results are doubtful; see the notes after them.", "structure": {"cell": {"a": 5.075, "b": 5.216, "c": 8.946, "alpha": 76.08, "beta": 75.23, "gamma": 61.53}, "sites": [["V", "1a", 0, 0, 0], ["V", "1a", 0.2032, 0.2533, 0.2524], ["V", "1a", 0.441, 0.5074, 0.5027], ["V", "1a", 0.7301, 0.7654, 0.7477], ["O", "1a", 0.037, 0.5501, 0.142], ["O", "1a", 0.1084, 0.6409, 0.6274], ["O", "1a", 0.1709, 0.9914, 0.1411], ["O", "1a", 0.3134, 0.3675, 0.3797], ["O", "1a", 0.4463, 0.7944, 0.3895], ["O", "1a", 0.5438, 0.0615, 0.6386], ["O", "1a", 0.8035, 0.8802, 0.8825], ["O", "1a", 0.9494, 0.3053, 0.8922], ["F", "1a", 0.3639, 0.7399, 0.884], ["F", "1a", 0.6067, 0.1311, 0.1283], ["F", "1a", 0.6842, 0.4855, 0.6411], ["F", "1a", 0.8699, 0.2348, 0.3912]], "relaxed_in": "r²SCAN", "starting_structure": "a calculated one from the Materials Project"}, "values": {"bulk_modulus_GPa": 28.2, "shear_modulus_GPa": 32.7, "young_modulus_GPa": 70.7, "poisson_ratio": 0.08, "elastically_stable": true, "elastic_constants_GPa": {"C11": 72.7, "C12": -12.4, "C13": 28.9, "C22": 44.5, "C23": 13.4, "C33": 142, "C44": 16.4, "C55": 62.8, "C66": 49.4, "C14": -3.0, "C15": -3.7, "C16": -11.5, "C24": 5.5, "C25": 5.3, "C26": 4.2, "C34": 16.8, "C35": 8.2, "C36": -5.9, "C45": -7.4, "C46": -7.9, "C56": 16.9}, "density_g_per_cm3": 3.4, "hydrostatic_bulk_modulus_GPa": 21.0, "bulk_modulus_bounds_GPa": [21.0, 35.4], "shear_modulus_bounds_GPa": [24.3, 41.0], "universal_anisotropy_index": 4.1, "bulk_over_shear_modulus": 0.86, "young_moduli_along_x_y_z_GPa": [56.5, 38.7, 102], "linear_compressibilities_along_x_y_z_per_TPa": [17.4, 28.0, 2.19], "longitudinal_sound_speed_km_per_s": 4.6, "transverse_sound_speed_km_per_s": 3.1, "mean_sound_speed_km_per_s": 3.38, "debye_temperature_K": 435, "minimum_lattice_thermal_conductivity_W_per_m_K": 1.1}, "ground_state": {"method": "r²SCAN", "program": "dft", "energy_above_hull_meV_per_atom": 28, "magnetic_order": "none"}, "notes_on_the_results": {"notes": ["The crystal is so anisotropic that its polycrystal's moduli are only a rough guide.", "The remaining notes are on the crystal's structure and ground state.", "Another structure of this formula, one from the Materials Project in space group Cc, lies 24 meV per atom below the crystal."]}, "run_times": {"this_property": ["r²SCAN relaxation in a fixed cell for the elastic constants, 13 runs (16 atoms, 108 k-points): from 25 s (9 steps) to 75 s (8 steps) on 16 vCPUs, summing to 9.9 min."]}}